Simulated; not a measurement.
{"film": "TiSi2", "face": "C54-TiSi₂(131)", "precursor": "Ti(C6H6)2", "co_reactants": ["SiHCl3", "H2"], "abbreviations": {"C6H6": "benzene, C6H6"}, "about": "A calculated cycle of thermal atomic layer deposition (ALD), in growth on one face of the film itself, so it says nothing of nucleation on another material. Its values are calculated, and use a measurement only where they say so. The precursor and the process may never have been tried, and volatility wasn't calculated. * marks an adsorbed species, (g) a gas and (s) a solid. Formulas show which atoms are joined, and no multiple bonds.", "caveat": "In rev-vdW-DF2's tests of this slab with Cl, CO and an adatom, a finer k-mesh than the energies' moved an energy of adsorption by up to 0.01 eV (0.8%), a wider cell (where the site was the same) by 0.008 eV (0.5%), and more held layers by 0.01 eV (0.7%), where the percentages are of those energies' mean size. By rev-vdW-DF2's static energies this ending would take up more Si even at the film's Si-poor limit, so a lone fragment here binds to a face that would probably be partly covered. The film is taken to be this form of the crystal, though it may grow in another, or be amorphous.", "series": ["Thermal ALD on C54-TiSi₂(131) with SiHCl3 and then H2, in which the metal's precursor changes", "Thermal ALD on C54-TiSi₂(131) from Ti(C6H6)2, in which the co-reactant changes", "Thermal ALD from Ti(C6H6)2 and SiHCl3 and then H2, in which the film or its face changes"], "conditions": "Ti(C6H6)2 at 10 Pa for 2 s, then SiHCl3 at 100 Pa for 10 s, then H2 at 100 Pa for 10 s, each followed by 5 s in vacuum.", "method": {"slab": "The slab was cut from the crystal at rev-vdW-DF2's lattice (a = 4.805, b = 8.267, c = 8.541 Å), and is 7.5 Å thick, with its lowest 50% of atoms held and Si and Ti outermost. In rev-vdW-DF2 its surface energy is 10% above that of the lowest face that was tried, (111), at chemical potentials midway between those of the film's equilibria with its two neighbouring solids.", "dft": "Plane-wave PAW DFT in our DFT code. Each adsorbed fragment and each step was calculated alone on a slab about 11 to 14 Å wide. Learned potentials proposed poses and paths, and rev-vdW-DF2 gave the structures and the adsorbates' harmonic vibrations. r²SCAN+rVV10, optB88-vdW and RPBE are single points on those. optB88-vdW is close kin to rev-vdW-DF2, so their agreement shows little. RPBE has no dispersion, and can leave a molecule unbound on those structures, which acts as a false barrier to its landing, so its kinetics means little for bulky precursors.", "network": "The steps were listed by rule: the loss of each ligand, the scissions of small fragments, chosen transfers of H and of ligands, and the ways to volatile products. A step outside that list may be faster. A metal complex or silane that any of our cycles doses is taken only in the pose in which it lands, even where a step makes it on the face. Some have a form that is lower by 0.2 to about 2 eV, so such a step can be far too slow. A larger ligand breaks down only by the one or two routes that a rough search with the learned potential PET-MAD found easiest, and takes H in one order. That choice matters: for one Ru precursor, adding other cycles' carbon fragments cut the growth 7 to 600 times, and the precursor's own deposition thousands of times.", "rates": "Harmonic transition-state theory, on the adsorbates' own modes less a saddle's lowest, with those under 50 cm⁻¹ raised to that, and ideal gases with their full entropy. There's no tunnelling, and equivalent paths count once. Diffusion and a molecule's landing in its adsorbed state are assumed to have no barrier. An atom joins or leaves a solid, with no barrier, as a bare adatom. On a flat face a lone one usually lies well above the solid, so the last ligand may leave more easily at a real step or island. A metal atom can also do so with one of the face's O, as at a kink, and in a further run with one halogen. Either can give etching, which may or may not be real. Where DFT's layers of a compound film's own elements, or of Al or Zn, gather into islands, atoms also pass straight between those and the solids, which can speed etching as well as growth, though a step's values are a lone adatom's. Other atoms first have to leave theirs.", "simulation": "Our own mean-field rate equations, with 15 sites a nm² and nothing fitted to measurements, ran from the clean face for up to 100 cycles. Residues can go on building up for thousands, so even a growth that isn't marked as still changing may later fall, or stop. By-products never return, one with a metal, Si or B but no C or H leaves no faster than its vapour pressure in that functional allows (where it isn't also a reactant, and the calculated solids and 100 Pa of O2 can make it up; RPBE's is often many powers of ten above the others', and can give false etching), and the face keeps its structure. In a cycle, residues stay on top and block the face, and a solid that their chemical potentials favour is only noted. The precursor was also run by itself, on the steps that all its cycles on this face share, and once more with its metal's carbides, nitrides, oxides and phosphides free to grow and one atomic layer of the film within reach. Any carbon of its own can also become graphite, with no barrier, in a third such run, and in no other. In those three its own O, and its N except on a nitride, are crowded as its other fragments are. No other solid has a surface of its own, so the model can miss the growth of an oxide that ends a real window. The cycles ended sooner only where they repeated exactly, or were very slow to integrate. Any others are marked as still changing if their deposit varied by over 5% plus 0.005 atoms a nm² in the last 30, unless they swing. A swing's mean can depend on the time steps. The metal and each calculated compound of the film's two elements can grow, with no barrier to nucleation or to mixing, though a bare metal atom reaches a compound only through its pure solid, and one atomic layer of the earlier film can react in each cycle, or in the whole of a reactant's run by itself. Many windows rest on that depth. Si or B that nothing takes up stays adsorbed, so its dose limits itself by assumption. Bare foreign adatoms that are under 1e-20 a site name no solid, unless the face also holds islands of them, or bare carbon chains.", "crowding": "A fragment's binding weakens as in DFT's layers of it, or of one with the same two or more atoms other than H, and steeply beyond the densest, which a small cell can make too sharp for a large ligand. Any other, and NH3, is raised by the layer's spreading pressure times its van der Waals footprint, and if it's volatile by at most its binding. Any attraction in DFT's layers is left out, unless single atoms gather into islands. A gas with a calculated vapour pressure counts as volatile above 1e-4 Pa, a sharp switch that can itself start or stop the growth. Only this cycle's own layers lend their curves, so another cycle on this face may crowd the same fragment differently. A molecule that may lie on top of the layer takes almost no room, so one that evaporates slowly can pile up past a layer. A metal complex's saddle is raised as its reactants are, and any other by the mean of its two sides. There are no hydrogen bonds between unlike species, so NH3 and H2O are hindered too much. In 5678 of our rev-vdW-DF2 calculations of a fragment or a saddle in a layer of another, made after this rule was chosen, the mean rise was 0.52 eV, and 0.80 eV by this rule, whose mean error was 0.50 eV (77% of the rises' mean size). 40% of those layers were of O, CO, Cl or F, and 75% on pure metals. A full layer can jam, since a step's products need their whole size in it, which can give a false lack of growth. Growth can be very sensitive to those sizes: making one residue 7% smaller cut one cycle's a hundredfold, and giving fragments that differ only in H their own sizes, in place of one, moved some onsets by over 200 K, in several functionals alike. The model also assumes that H crowds only H, that bare metal atoms crowd only each other, that a co-reactant's own O, N, halogen, Si, B, Al or Zn species crowd only each other (but for O beside a halide or oxide precursor), and that all the rest crowd each other. In DFT's layers those groups do crowd each other. The assumption stands in for a real layer's defects and for reactions on top of it, so the groups' amounts can add up to more than a real face holds. One further run has a single group. Where a layer was calculated in two cells, and its lone fragment binds more strongly in the wider one than in the narrower, that gain is left out, as is any smaller repulsion."}, "checks_against_measurements": ["This model missed our pass mark against published processes (70% of each outcome right, and temperatures within 50 K, better than guessing their median and 75% in order). So did an earlier version, whose cases guided its changes. It ran at its own doses, on flat faces, and is fitted to no case, but wasn't built blind to any. Growth counted, self-limited or not, at any temperature that the paper tried, unless one foreign solid stayed favoured. The figures are rev-vdW-DF2's. Its new cases are too few for a pass. Of 6 processes that grew the metal, it grew it in 3, but all of those are just old cases with one more dose. In 6 that grew an oxide or a nitride, it grew no metal, but nothing else either. For 7 precursors, its temperatures of decomposition were a mean 219 K from the published ones (42% of the absolute temperature; +162 K with its sign), or 120 K (23%; +40 K) if their carbon can become graphite, against 85 K for guessing their median. Many of the published ones are only upper bounds, and one is disputed. On the old cases, which are no test of the changes, it grew the metal in 19 of the 24 that did (RPBE in 4, and rev-vdW-DF2 in 2 if every adsorbate crowds every other), and wrongly in 3 of the 11 that didn't. It was off by 78 K (16%; +58 K) in 18 lowest reported temperatures of growth, against 47 K for guessing, and by 267 K (50%; +255 K) in 8 of decomposition, or 126 K (24%; +37 K) with graphite, against 86 K. Temperatures outside 50 to 650 °C count as those ends, and without graphite 9 of the 15 precursors didn't decompose below 650 °C. Most of the processes that grew the metal burn the ligands of Ru, Rh or Ir, and none confirms the model's growth from a chloride, or of a silicide or an aluminide.", "The model also missed our pass mark on published processes for Co, Cu, Ni, Pt, W and four nitrides, with no silicide or aluminide among them. They were listed beforehand, but the model was then changed after runs on closely related cycles, and a few weren't calculated. In rev-vdW-DF2 it grew the metal in 13 of 15 that did (7 if every adsorbate crowds every other, and 4 in RPBE), though two of those were only a Cu precursor's own decomposition. The count stayed at 13 until more of nitrogen's steps were added, which made it 14, but that came after these results had been seen, so the gain is no test. It grew the metal in just 2 of 12 more that had been set aside as poorer tests. It grew a conducting nitride in 2 of 10 that did, and only from 450 °C. Of 28 that gave an oxide, another nitride or nothing, it wrongly grew the conductor in 11 (4 with that crowding), and nothing in 14. With O₂ or O₃ as the only co-reactant, all 12 processes of Co, Cu, Ni and W really gave oxides, but it gave the metal in 7. It was off by a mean 122 K (23% of the absolute temperature; +89 K with its sign) in 11 lowest reported temperatures of growth, most of all on the nitrides, against 79 K for guessing their median. In 11 temperatures of decomposition, many only bounds and none on Cu or Ni, it was off by 264 K (51%; +264 K), or 135 K (26%; +84 K) with graphite, against 66 K. Those figures count as 650 °C the 2 that didn't grow below that, and the 7 that didn't decompose (1 with graphite).", "Against the tabulated enthalpies of 26 whole reactions of 12 precursors (halides, carbonyls and RuO₄), for each molecule of precursor, the mean absolute error was 1.57 eV (47% of the mean size) in rev-vdW-DF2, 1.59 (47%) in r²SCAN+rVV10, 1.94 (57%) in optB88-vdW and 1.76 (52%) in RPBE. Every one was too far uphill in every method, so the methods' spread doesn't show this error. VASP repeated three of them in all but RPBE, and was a further 0.05 to 0.36 eV uphill (2% to 13% of the error). In rev-vdW-DF2, 93 differences between them of over 0.3 eV (5.1 on average) were 15% off, and 95% had the right sign. So rev-vdW-DF2 missed our pass mark (0.5 eV and 15%). For 3 that burn two precursors' ligands, the mean absolute error was 5.53 eV (8.9% of the mean size) in rev-vdW-DF2, 4.46 (7.1%) in r²SCAN+rVV10, 5.67 (9.1%) in optB88-vdW and 4.88 (7.8%) in RPBE. So rev-vdW-DF2 missed our pass mark (the same).", "Against 15 barriers of small molecules on Ru, Rh, Ir and NiAl, derived from measurements (three are those of functionals that match molecular beams, one of them RPBE), the mean absolute error was 0.41 eV (46% of the mean size) in rev-vdW-DF2, 0.50 (55%) in r²SCAN+rVV10, 0.35 (39%) in optB88-vdW and 0.16 (18%) in RPBE. On average rev-vdW-DF2 put the 7 from the gas 0.56 eV (77%) too low, the 5 splittings on the surface 0.29 eV (31%) too low and the 3 recombinations 0.28 eV (22%) too high. In rev-vdW-DF2, 29 differences between them of over 0.2 eV (0.87 on average) were 58% off, and 86% had the right sign. So rev-vdW-DF2 missed our pass mark (0.2 eV and 25%, with differences under 50% off and 85% right in sign). RPBE met it. Trends between faces are barely tested. No measured case had a halogen, a precursor or a large ligand, or was on Mo or a silicide.", "Against 9 binding energies of H, O and small molecules on Ru, Rh and Ir, derived from measurements, the mean absolute error was 0.33 eV (29% of the mean size) in rev-vdW-DF2, 0.49 (43%) in r²SCAN+rVV10, 0.33 (29%) in optB88-vdW and 0.29 (25%) in RPBE. In rev-vdW-DF2, all of them were too strong. RPBE's error is mostly that of NH₃ and two alkanes, which it binds too weakly or not at all. In rev-vdW-DF2, 7 differences between them of over 0.2 eV (0.61 on average) were 25% off, and 100% had the right sign. So rev-vdW-DF2 missed our pass mark (0.2 eV and 25%, with differences under 50% off and 85% right in sign). Trends between faces are barely tested. No measured case had a halogen, a precursor or a large ligand, or was on Mo or a compound."], "this_network": {"fragments": 69, "steps": {"with a saddle": 82, "with no saddle on their lowest proposed path": 1, "with an estimated top": 1, "dropped, since a fragment of theirs falls apart by itself": 2, "left out for want of a value": 1}, "layers": 13, "left_out": ["SiCl* + H* → HCl* + Si*"]}, "how_steps_are_given": "Each functional's list is the reaction energy and the barrier (electronic, in eV), and log10 of the rate constant per second at 200, 300 and 400 °C. All are for the bare face, and count from reactants that lie apart, so crowding changes them. A rate is the constant times each reactant's coverage, and a landing's is for one site at its dose's pressure. The bonds and the prefactor are rev-vdW-DF2's, and the prefactor goes with the electronic barrier at 300 °C. The lists of fastest steps rank only scissions, chosen transfers and desorption, and not additions or most other reverse steps, which may be faster.", "cycle": {"simulation": "rev-vdW-DF2's at 375 °C", "outcome": "self-limited growth", "its last cycle's balance for each Ti atom, to two figures, without traces but with side reactions, which an endless supply of gas can make huge": "2 Ti(C6H6)2(g) + 57 SiHCl3(g) + 31 H2(g) → 0.0054 Ti5Si4(s) + 0.85 TiSi2(s) + 0.13 TiSi(s) + TiCl4(g) + 0.4 C6H6(g) + 55 SiCl2(g) + 0.49 C2H4(g) + 0.29 C2H2(g) + 20 CH4(g) + 57 HCl(g)", "doubt": "For its gases to leave at 375 °C, the model's crowding has to weaken their binding: SiCl2's by at least 1.0 eV. On a real face they may stay, or react in another way.", "route": "One closed route along that cycle's net flows, for one unit of TiSi2. Others run beside it, so its net reaction needn't be the balance.", "net": {"reaction": "Ti(C6H6)2(g) + 2 SiHCl3(g) + 20 H2(g) → TiSi2(s) + 12 CH4(g) + 6 HCl(g)", "electronic energy, and free energy at 200, 300 and 400 °C with each gas at 1 bar, in eV": {"rev-vdW-DF2": [-9.85, -5.12, -4.7, -4.23], "r²SCAN+rVV10": [-11.28, -6.55, -6.13, -5.65], "optB88-vdW": [-9.21, -4.48, -4.07, -3.59], "RPBE": [-11.73, -7.0, -6.58, -6.11]}, "agreement": "The functionals agree on the sign at 300 °C, where they differ by up to 2.51 eV, or 47% of its mean size.", "by_other_methods": {"about": "Enthalpy at 298 K, partly from measurement. The gases and the solid's free atoms are in each method, in Gaussians, with rev-vdW-DF2's vibrations. The atoms condense by their elements' measured enthalpies of sublimation (CRC Handbook, 2000), and a compound forms from its elements in rev-vdW-DF2. It has no spin–orbit coupling, whose lowering of a heavy atom would put deposition further downhill. No rate or simulation uses it. Against the tabulated enthalpies of 12 reductions of gaseous halides and oxides by H₂, the mean absolute error was 0.46 eV (20% of the mean size) in ωB97M-V, 0.55 (23%) in ωB97M(2) and 0.35 (15%) in CCSD(T). So ωB97M-V missed our pass mark (0.5 eV and 15%). On the 26 reactions by which the slabs' methods were checked, the mean absolute error was 0.72 eV (21% of the mean size) in ωB97M-V, 0.85 (25%) in ωB97M(2) and 0.32 (9.4%) in CCSD(T). On the 3 that burn ligands, the mean absolute error was 1.68 eV (2.7% of the mean size) in ωB97M-V, 1.68 (2.7%) in ωB97M(2) and 0.32 (2.1%) in CCSD(T) (on the 1 that gave a value). No scored case had Rh or Ir.", "enthalpy_at_25_°C_eV": {"CCSD(T)": -8.48, "ωB97M-V": -9.52, "ωB97M(2)": -8.89}}}, "doses": [{"dose": "Ti(C6H6)2", "sum": "Ti(C6H6)2(g) + Si* → TiSi(s) + 2 CHCHCC* + 4 H2(g) + 2 C2*", "steps": [{"step": "Ti(C6H6)2(g) → Ti(C6H6)2*", "rev-vdW-DF2": [-1.41, 0.0, 3.8, 3.7, 3.7], "r²SCAN+rVV10": [-1.49, 0.0, 3.8, 3.7, 3.7], "optB88-vdW": [-1.49, 0.0, 3.8, 3.7, 3.7], "RPBE": [-0.2, 0.0, 1.4, 1.3, 1.2]}, {"step": "Ti(C6H6)2* → Ti(cyclo[CCHCHCHCHCH])(C6H6)* + H*", "rev-vdW-DF2": [-1.54, 0.54, 7.1, 7.9, 8.4], "r²SCAN+rVV10": [-1.58, 0.6, 6.5, 7.3, 7.9], "optB88-vdW": [-1.58, 0.59, 6.6, 7.4, 8.0], "RPBE": [-0.92, 1.11, 1.1, 2.9, 4.1], "bonds_at_the_saddle": "C–H 1.69 Å", "log10_prefactor": 12.6}, {"step": "Ti(cyclo[CCHCHCHCHCH])(C6H6)* → Ti(C6H6)* + cyclo[CCHCHCHCHCH]*", "rev-vdW-DF2": [-0.38, 0.76, 4.7, 6.1, 7.1], "r²SCAN+rVV10": [-0.36, 0.83, 4.0, 5.5, 6.6], "optB88-vdW": [-0.24, 0.8, 4.3, 5.8, 6.8], "RPBE": [-0.13, 0.69, 5.4, 6.7, 7.6], "bonds_at_the_saddle": "Ti–C 3.13 Å", "log10_prefactor": 12.8}, {"step": "Ti(C6H6)* → Ti(cyclo[CCHCHCHCHCH])* + H*", "rev-vdW-DF2": [0.29, 0.98, 3.7, 5.3, 6.5], "r²SCAN+rVV10": [0.31, 0.98, 3.7, 5.3, 6.4], "optB88-vdW": [0.42, 1.0, 3.5, 5.1, 6.3], "RPBE": [0.64, 1.06, 2.8, 4.6, 5.8], "bonds_at_the_saddle": "C–H 1.75 Å", "log10_prefactor": 13.9}, {"step": "Ti(cyclo[CCHCHCHCHCH])* → Ti* + cyclo[CCHCHCHCHCH]*", "rev-vdW-DF2": [0.74, 1.7, -4.6, -1.5, 0.7], "r²SCAN+rVV10": [0.84, 1.79, -5.6, -2.3, 0.1], "optB88-vdW": [0.66, 1.59, -3.4, -0.5, 1.6], "RPBE": [0.83, 1.79, -5.6, -2.3, 0.0], "bonds_at_the_saddle": "Ti–C 2.29 Å", "log10_prefactor": 13.5}, {"step": "cyclo[CCHCHCHCHCH]* → cyclo[CCCHCHCHCH]* + H*", "times": "2", "rev-vdW-DF2": [0.2, 0.87, 5.4, 6.8, 7.8], "r²SCAN+rVV10": [0.16, 0.9, 5.1, 6.5, 7.5], "optB88-vdW": [0.18, 0.95, 4.6, 6.1, 7.1], "RPBE": [0.31, 1.02, 3.9, 5.5, 6.7], "bonds_at_the_saddle": "C–H 1.62 Å", "log10_prefactor": 14.4}, {"step": "cyclo[CCCHCHCHCH]* → cyclo[CCCCHCHCH]* + H*", "times": "2", "rev-vdW-DF2": [0.73, 1.26, 1.4, 3.5, 5.0], "r²SCAN+rVV10": [0.75, 1.37, 0.3, 2.6, 4.2], "optB88-vdW": [0.72, 1.39, 0.0, 2.4, 4.0], "RPBE": [0.71, 1.44, -0.5, 1.9, 3.6], "bonds_at_the_saddle": "C–H 1.82 Å", "log10_prefactor": 14.6}, {"step": "cyclo[CCCCHCHCH]* → CCHCHCHCC*", "times": "2", "rev-vdW-DF2": [-0.16, 1.16, 1.1, 3.2, 4.6], "r²SCAN+rVV10": [-0.22, 1.26, 0.1, 2.3, 3.9], "optB88-vdW": [-0.13, 1.26, 0.1, 2.3, 3.9], "RPBE": [0.07, 1.43, -1.7, 0.8, 2.6], "bonds_at_the_saddle": "C–C 1.99 Å", "log10_prefactor": 13.4}, {"step": "CCHCHCHCC* → CCCHCHCC* + H*", "times": "2", "rev-vdW-DF2": [0.3, 1.45, -0.4, 2.0, 3.7], "r²SCAN+rVV10": [0.43, 1.57, -1.7, 0.9, 2.8], "optB88-vdW": [0.43, 1.52, -1.1, 1.4, 3.2], "RPBE": [0.36, 1.58, -1.7, 0.9, 2.7], "bonds_at_the_saddle": "C–H 1.55 Å", "log10_prefactor": 14.8}, {"step": "CCCHCHCC* → CHCHCC* + C2*", "times": "2", "rev-vdW-DF2": [0.14, 1.74, -4.9, -1.7, 0.5], "r²SCAN+rVV10": [0.08, 1.78, -5.4, -2.1, 0.2], "optB88-vdW": [0.1, 1.69, -4.5, -1.3, 0.9], "RPBE": [0.11, 1.74, -5.0, -1.8, 0.5], "bonds_at_the_saddle": "C–C 2.26 Å", "log10_prefactor": 13.6}, {"step": "2 H* → H2*", "times": "4", "rev-vdW-DF2": [0.09, 0.53, 7.7, 8.7, 9.4], "r²SCAN+rVV10": [0.08, 0.51, 8.0, 8.9, 9.5], "optB88-vdW": [0.07, 0.58, 7.2, 8.2, 9.0], "RPBE": [0.02, 0.5, 8.0, 8.9, 9.6], "bonds_at_the_saddle": "H–H 1.12 Å", "log10_prefactor": 13.3}, {"step": "H2* → H2(g)", "times": "4", "rev-vdW-DF2": [0.39, 0.39, 10.4, 10.9, 11.3], "r²SCAN+rVV10": [0.43, 0.43, 9.9, 10.5, 11.0], "optB88-vdW": [0.38, 0.38, 10.4, 11.0, 11.3], "RPBE": [0.17, 0.17, 12.7, 12.8, 12.9], "log10_prefactor": 14.3}, {"step": "Ti* → Ti(s)", "reaction_energy_eV": {"rev-vdW-DF2": -0.28, "r²SCAN+rVV10": -0.21, "optB88-vdW": -0.27, "RPBE": -0.27}}, {"step": "1/2 Ti(s) + Si* → 1/2 TiSi2(s)", "times": "2", "reaction_energy_eV": {"rev-vdW-DF2": -0.21, "r²SCAN+rVV10": -0.22, "optB88-vdW": -0.13, "RPBE": -0.18}}, {"step": "TiSi2(s) → TiSi(s) + Si*", "reaction_energy_eV": {"rev-vdW-DF2": -0.51, "r²SCAN+rVV10": -0.6, "optB88-vdW": -0.61, "RPBE": -0.53}}]}, {"dose": "SiHCl3", "sum": "TiSi(s) + 2 SiHCl3(g) + Si* → TiSi2(s) + 2 SiCl2* + 2 HCl(g)", "steps": [{"step": "SiHCl3(g) → SiHCl3*", "times": "2", "rev-vdW-DF2": [-0.97, 0.0, 4.8, 4.8, 4.8], "r²SCAN+rVV10": [-1.0, 0.0, 4.8, 4.8, 4.8], "optB88-vdW": [-1.03, 0.0, 4.8, 4.8, 4.8], "RPBE": [-0.01, 0.0, 1.1, 1.3, 1.4]}, {"step": "SiHCl3* → SiCl3* + H*", "times": "2", "note": "In DFT further bonds parted beyond its top.", "rev-vdW-DF2": [-1.33, 0.16, 12.4, 12.5, 12.6], "r²SCAN+rVV10": [-1.21, 0.27, 11.1, 11.5, 11.8], "optB88-vdW": [-1.24, 0.17, 12.2, 12.4, 12.5], "RPBE": [-1.06, 0.18, 12.1, 12.3, 12.4], "bonds_at_the_saddle": "Si–H 1.65 Å", "log10_prefactor": 13.9}, {"step": "SiCl3* → SiCl2* + Cl*", "times": "2", "rev-vdW-DF2": [-1.16, 0.05, 12.2, 12.3, 12.4], "r²SCAN+rVV10": [-1.36, 0.1, 11.7, 11.9, 12.1], "optB88-vdW": [-1.16, 0.04, 12.3, 12.4, 12.5], "RPBE": [-1.16, 0.07, 12.0, 12.2, 12.3], "bonds_at_the_saddle": "Si–Cl 2.76 Å", "log10_prefactor": 12.8}, {"step": "TiSi(s) + Si* → TiSi2(s)", "reaction_energy_eV": {"rev-vdW-DF2": 0.51, "r²SCAN+rVV10": 0.6, "optB88-vdW": 0.61, "RPBE": 0.53}}, {"step": "Cl* + H* → HCl(g)", "times": "2", "note": "No minimum was found for HCl*, whose pieces stand for it.", "rev-vdW-DF2": [2.25, 2.25, -8.7, -4.5, -1.7], "r²SCAN+rVV10": [2.33, 2.33, -9.5, -5.2, -2.3], "optB88-vdW": [2.33, 2.33, -9.5, -5.2, -2.2], "RPBE": [1.76, 1.76, -3.4, -0.2, 2.0], "log10_prefactor": 15.3}]}, {"dose": "H2", "sum": "2 CHCHCC* + 2 SiCl2* + 24 H2(g) + 2 C2* → 12 CH4(g) + 4 HCl(g) + 2 Si*", "steps": [{"step": "CHCHCC* → C2H2* + C2*", "times": "2", "rev-vdW-DF2": [0.08, 1.79, -4.4, -1.2, 1.0], "r²SCAN+rVV10": [-0.08, 1.83, -4.8, -1.6, 0.7], "optB88-vdW": [0.08, 1.83, -4.9, -1.6, 0.7], "RPBE": [0.06, 1.88, -5.3, -2.0, 0.4], "bonds_at_the_saddle": "C–C 2.10 Å", "log10_prefactor": 14.5}, {"step": "SiCl2* → SiCl* + Cl*", "times": "2", "rev-vdW-DF2": [-0.21, 0.01, 12.2, 12.3, 12.3], "r²SCAN+rVV10": [-0.21, 0.02, 12.1, 12.2, 12.2], "optB88-vdW": [-0.27, 0.01, 12.3, 12.3, 12.4], "RPBE": [-0.42, 0.01, 12.3, 12.3, 12.3], "bonds_at_the_saddle": "Si–Cl 2.56 Å", "log10_prefactor": 12.4}, {"step": "H2(g) → H2*", "times": "24", "rev-vdW-DF2": [-0.39, 0.0, 5.8, 5.7, 5.7], "r²SCAN+rVV10": [-0.43, 0.0, 5.8, 5.7, 5.7], "optB88-vdW": [-0.38, 0.0, 5.8, 5.7, 5.7], "RPBE": [-0.17, 0.0, 5.8, 5.7, 5.7]}, {"step": "SiCl* → Cl* + Si*", "times": "2", "rev-vdW-DF2": [-1.02, 0.01, 12.1, 12.1, 12.1], "r²SCAN+rVV10": [-0.97, 0.02, 12.0, 12.0, 12.0], "optB88-vdW": [-1.07, 0.01, 12.1, 12.1, 12.1], "RPBE": [-0.91, 0.02, 12.0, 12.0, 12.1], "bonds_at_the_saddle": "Si–Cl 2.11 Å", "log10_prefactor": 12.2}, {"step": "H2* → 2 H*", "times": "24", "rev-vdW-DF2": [-0.09, 0.43, 8.0, 8.7, 9.1], "r²SCAN+rVV10": [-0.08, 0.42, 8.2, 8.8, 9.2], "optB88-vdW": [-0.07, 0.51, 7.2, 8.0, 8.5], "RPBE": [-0.02, 0.48, 7.6, 8.3, 8.8], "bonds_at_the_saddle": "H–H 1.12 Å", "log10_prefactor": 12.5}, {"step": "C2H2* → 2 CH*", "times": "6", "rev-vdW-DF2": [-0.04, 1.14, 2.0, 4.0, 5.4], "r²SCAN+rVV10": [-0.25, 1.14, 2.0, 4.0, 5.4], "optB88-vdW": [-0.15, 1.13, 2.1, 4.0, 5.4], "RPBE": [0.13, 1.25, 0.9, 3.1, 4.6], "bonds_at_the_saddle": "C–C 2.20 Å", "log10_prefactor": 14.0}, {"step": "C2* + H* → CHC*", "times": "4", "rev-vdW-DF2": [-0.15, 0.78, 5.1, 6.6, 7.6], "r²SCAN+rVV10": [-0.16, 0.83, 4.6, 6.1, 7.2], "optB88-vdW": [-0.17, 0.81, 4.7, 6.2, 7.3], "RPBE": [-0.21, 0.79, 5.0, 6.5, 7.5], "bonds_at_the_saddle": "C–H 1.62 Å", "log10_prefactor": 13.4}, {"step": "CHC* + H* → CH2C*", "times": "4", "rev-vdW-DF2": [-0.49, 0.59, 6.8, 7.9, 8.7], "r²SCAN+rVV10": [-0.53, 0.59, 6.7, 7.9, 8.7], "optB88-vdW": [-0.55, 0.59, 6.8, 7.9, 8.7], "RPBE": [-0.68, 0.53, 7.4, 8.5, 9.2], "bonds_at_the_saddle": "C–H 1.72 Å", "log10_prefactor": 13.1}, {"step": "CH2C* + H* → CH2CH*", "times": "4", "rev-vdW-DF2": [-0.22, 0.53, 8.0, 8.9, 9.6], "r²SCAN+rVV10": [-0.28, 0.55, 7.8, 8.8, 9.5], "optB88-vdW": [-0.22, 0.58, 7.5, 8.5, 9.3], "RPBE": [-0.25, 0.54, 7.9, 8.9, 9.5], "bonds_at_the_saddle": "C–H 1.68 Å", "log10_prefactor": 13.6}, {"step": "CH2CH* → C2H2* + H*", "times": "4", "rev-vdW-DF2": [0.13, 0.69, 6.6, 7.7, 8.5], "r²SCAN+rVV10": [0.15, 0.69, 6.6, 7.7, 8.5], "optB88-vdW": [0.13, 0.73, 6.2, 7.3, 8.2], "RPBE": [0.15, 0.8, 5.4, 6.7, 7.6], "bonds_at_the_saddle": "C–H 1.49 Å", "log10_prefactor": 13.8}, {"step": "CH* + H* → CH2*", "times": "12", "rev-vdW-DF2": [-0.16, 0.63, 6.7, 7.8, 8.7], "r²SCAN+rVV10": [-0.13, 0.75, 5.5, 6.8, 7.8], "optB88-vdW": [-0.1, 0.73, 5.7, 7.0, 8.0], "RPBE": [-0.25, 0.57, 7.4, 8.4, 9.2], "bonds_at_the_saddle": "C–H 1.66 Å", "log10_prefactor": 13.4}, {"step": "CH2* + H* → CH3*", "times": "12", "rev-vdW-DF2": [-0.02, 0.78, 4.4, 5.9, 6.9], "r²SCAN+rVV10": [-0.04, 0.8, 4.1, 5.7, 6.7], "optB88-vdW": [-0.06, 0.77, 4.5, 5.9, 7.0], "RPBE": [-0.19, 0.7, 5.2, 6.6, 7.5], "bonds_at_the_saddle": "C–H 1.67 Å", "log10_prefactor": 12.7}, {"step": "CH3* + H* → CH4*", "times": "12", "rev-vdW-DF2": [-0.33, 0.63, 7.4, 8.5, 9.3], "r²SCAN+rVV10": [-0.35, 0.66, 7.1, 8.3, 9.1], "optB88-vdW": [-0.35, 0.63, 7.4, 8.5, 9.4], "RPBE": [-0.51, 0.54, 8.4, 9.3, 10.0], "bonds_at_the_saddle": "C–H 1.75 Å", "log10_prefactor": 14.1}, {"step": "CH4* → CH4(g)", "times": "12", "rev-vdW-DF2": [0.44, 0.44, 9.9, 10.6, 11.0], "r²SCAN+rVV10": [0.51, 0.51, 9.2, 10.0, 10.5], "optB88-vdW": [0.46, 0.46, 9.8, 10.4, 10.9], "RPBE": [0.04, 0.04, 13.0, 13.1, 13.1], "log10_prefactor": 14.5}, {"step": "Cl* + H* → HCl(g)", "times": "4", "values": "as above"}]}]}, "competing_reactions": {"fastest_steps_of_each_reactant_and_ligand": {"Ti(C6H6)2*": [{"step": "Ti(C6H6)2* → Ti(cyclo[CCHCHCHCHCH])(C6H6)* + H*", "values": "as above"}, {"step": "Ti(C6H6)2* → Ti(C6H6)* + C6H6*", "rev-vdW-DF2": [-2.03, 0.56, 6.2, 7.1, 7.8], "r²SCAN+rVV10": [-2.06, 0.59, 5.9, 6.9, 7.6], "optB88-vdW": [-1.97, 0.55, 6.3, 7.2, 7.9], "RPBE": [-1.34, 1.08, 0.6, 2.6, 3.9], "bonds_at_the_saddle": "Ti–C 2.32 Å", "log10_prefactor": 12.0}, {"step": "Ti(C6H6)2* → Ti(C6H6)2(g)", "rev-vdW-DF2": [1.41, 1.41, 2.4, 4.8, 6.5], "r²SCAN+rVV10": [1.49, 1.49, 1.6, 4.2, 6.0], "optB88-vdW": [1.49, 1.49, 1.6, 4.2, 5.9], "RPBE": [0.2, 0.2, 13.0, 13.1, 13.1], "log10_prefactor": 17.3}], "SiHCl3*": [{"step": "SiHCl3* → SiCl3* + H*", "values": "as above"}, {"step": "SiHCl3* → SiHCl2* + Cl*", "rev-vdW-DF2": [-2.17, 0.18, 11.0, 11.3, 11.6], "r²SCAN+rVV10": [-2.09, 0.22, 10.6, 11.0, 11.3], "optB88-vdW": [-2.15, 0.2, 10.8, 11.1, 11.4], "RPBE": [-1.89, 0.23, 10.4, 10.8, 11.1], "bonds_at_the_saddle": "Cl–Si 2.17 Å", "log10_prefactor": 12.9}, {"step": "SiHCl3* → SiHCl3(g)", "rev-vdW-DF2": [0.97, 0.97, 6.6, 8.2, 9.3], "r²SCAN+rVV10": [1.0, 1.0, 6.3, 7.9, 9.1], "optB88-vdW": [1.03, 1.03, 5.9, 7.7, 8.9], "RPBE": [0.01, 0.01, 13.0, 13.1, 13.1], "log10_prefactor": 16.7}], "H2*": [{"step": "H2* → H2(g)", "values": "as above"}, {"step": "H2* → 2 H*", "values": "as above"}], "C6H6*": [{"step": "C6H6* → C6H6(g)", "rev-vdW-DF2": [1.46, 1.46, 2.0, 4.5, 6.3], "r²SCAN+rVV10": [1.47, 1.47, 1.9, 4.4, 6.2], "optB88-vdW": [1.42, 1.42, 2.4, 4.9, 6.6], "RPBE": [0.1, 0.1, 13.0, 13.1, 13.1], "log10_prefactor": 17.4}, {"step": "C6H6* → cyclo[CCHCHCHCHCH]* + H*", "rev-vdW-DF2": [0.11, 1.37, -0.1, 2.1, 3.7], "r²SCAN+rVV10": [0.12, 1.45, -0.9, 1.5, 3.2], "optB88-vdW": [0.15, 1.47, -1.2, 1.3, 3.0], "RPBE": [0.29, 1.57, -2.2, 0.4, 2.3], "bonds_at_the_saddle": "C–H 1.67 Å", "log10_prefactor": 14.2}]}, "the_precursor_alone": {"about": "One dose and purge of the precursor on the clean face at 400 °C, in rev-vdW-DF2's simulation.", "gases_given_off_less_taken_up_per_nm2": {"H2(g)": 6.0, "Ti(C6H6)2(g)": -1.6, "C6H6(g)": 0.32, "C2H2(g)": 0.07}, "left_on_each_nm2": {"C2*": 3.3, "Si*": 3.1, "CHCHCC*": 1.9, "CCCHCHCC*": 0.35, "CCHC*": 0.11}, "one_of_its_routes": "TiSi2(s) + Ti(C6H6)2(g) → 2 TiSi(s) + 2 CCCHCHCC* + 4 H2(g)", "steps": [{"step": "Ti(C6H6)2(g) → Ti(C6H6)2*", "values": "as above"}, {"step": "Ti(C6H6)2* → Ti(cyclo[CCHCHCHCHCH])(C6H6)* + H*", "values": "as above"}, {"step": "Ti(cyclo[CCHCHCHCHCH])(C6H6)* → Ti(C6H6)* + cyclo[CCHCHCHCHCH]*", "values": "as above"}, {"step": "Ti(C6H6)* → Ti(cyclo[CCHCHCHCHCH])* + H*", "values": "as above"}, {"step": "Ti(cyclo[CCHCHCHCHCH])* → Ti* + cyclo[CCHCHCHCHCH]*", "values": "as above"}, {"step": "cyclo[CCHCHCHCHCH]* → cyclo[CCCHCHCHCH]* + H*", "times": "2", "values": "as above"}, {"step": "cyclo[CCCHCHCHCH]* → cyclo[CCCCHCHCH]* + H*", "times": "2", "values": "as above"}, {"step": "cyclo[CCCCHCHCH]* → CCHCHCHCC*", "times": "2", "values": "as above"}, {"step": "CCHCHCHCC* → CCCHCHCC* + H*", "times": "2", "values": "as above"}, {"step": "2 H* → H2*", "times": "4", "values": "as above"}, {"step": "H2* → H2(g)", "times": "4", "values": "as above"}, {"step": "Ti* → Ti(s)", "values": "as above"}, {"step": "TiSi2(s) → TiSi(s) + Si*", "times": "2", "values": "as above"}, {"step": "1/2 Ti(s) + Si* → 1/2 TiSi2(s)", "times": "2", "values": "as above"}]}, "by_thermodynamics": {"about": "Each reactant's most favourable overall reaction by itself or with the film, whatever its rate, among the calculated solids and this network's gases, by rev-vdW-DF2's free energy at 300 °C.", "Ti(C6H6)2": {"reaction": "11/3 TiSi2(s) + Ti(C6H6)2(g) → 22/3 SiC(s) + 14/3 TiC(s) + 6 H2(g)", "electronic energy, and free energy at 200, 300 and 400 °C with each gas at 1 bar, in eV": {"rev-vdW-DF2": [-7.34, -10.82, -11.26, -11.71], "r²SCAN+rVV10": [-8.46, -11.94, -12.38, -12.83], "optB88-vdW": [-8.57, -12.06, -12.5, -12.94], "RPBE": [-3.39, -6.87, -7.31, -7.76]}, "agreement": "The functionals agree on the sign at 300 °C, where they differ by up to 5.19 eV, or 48% of its mean size."}, "SiHCl3": {"reaction": "3/4 TiSi2(s) + SiHCl3(g) → 5/2 Si(s) + 3/4 TiCl4(g) + 1/2 H2(g)", "electronic energy, and free energy at 200, 300 and 400 °C with each gas at 1 bar, in eV": {"rev-vdW-DF2": [-0.21, -0.34, -0.36, -0.38], "r²SCAN+rVV10": [-0.17, -0.3, -0.32, -0.34], "optB88-vdW": [-0.52, -0.65, -0.67, -0.7], "RPBE": [-0.19, -0.32, -0.34, -0.36]}, "agreement": "The functionals agree on the sign at 300 °C, where they differ by up to 0.35 eV, or 83% of its mean size."}, "H2": "none"}, "decomposition_in_the_gas": {"method": "Single points in Gaussian bases in our DFT code, on PBE0-D3(BJ) structures, for the single steps that a search with the learned potential OrbMol-v2 found likeliest. Saddles have transition-state theory's rates, and bonds that break without one a ceiling, from rejoining at every collision. The rates are for 10 Pa of the vapour in 100 Pa of N2, and are forward ones alone, so less is lost where the products rejoin. Surfaces, chains and routes of several steps aren't counted, and can be far faster. Against 5 measured rates of silanes' and aluminium alkyls' eliminations at high pressure, the rates were off by a mean factor of 18.1 in ωB97M-V, 19.8 in PBE0-D3(BJ) and 86.0 in r²SCAN-D4. As free-energy barriers, in ωB97M-V, 8 differences between them of over 0.2 eV (0.68 on average) were 29% off, and 100% had the right sign. So ωB97M-V missed our pass mark (tenfold, with differences under 50% off and 85% right in sign). No transition metal's rate was checked, nor the slowing at low pressure. These rates aren't in the simulation.", "Ti(C6H6)2": {"fastest_at_400_°C": "Ti(C6H6)2 → Ti(C6H6) + C6H6", "doubts": ["Some of these results are doubtful; see the notes after them."], "log10 of a ceiling on the calculated channels' forward rate per second at 200, 300 and 400 °C": {"ωB97M-V": [-10.7, -5.3, -1.5], "PBE0-D3(BJ)": [-13.1, -7.3, -3.2], "r²SCAN-D4": [-14.2, -8.2, -4.0], "ωB97M(2)": [-18.5, -11.7, -7.0], "CCSD(T)": [-18.9, -12.1, -7.3]}, "notes_on_the_results": {"doubts": ["The fastest channel, Ti(C6H6)2 → Ti(C6H6) + C6H6, needs a change of spin, so its real rate may be lower by many powers of ten.", "ωB97M-V's energy of Ti(C6H6)2 → Ti(C6H6) + C6H6 is 75 kJ/mol below CCSD(T)'s 360 (both electronic), so the main value is unsure.", "The energy of Ti(C6H6)2 → Ti(C6H6) + C6H6 by ωB97M(2) lies 39 kJ/mol outside the other functionals' 286 to 318 (all electronic). Either side may be wrong."]}}, "SiHCl3": {"fastest_at_400_°C": "SiHCl3 → SiCl2 + HCl", "log10 of the calculated channels' forward rate per second at 200, 300 and 400 °C": {"ωB97M-V": [-18.0, -12.5, -8.6], "PBE0-D3(BJ)": [-16.2, -11.0, -7.4], "r²SCAN-D4": [-15.6, -10.5, -7.0], "ωB97M(2)": [-18.8, -13.1, -9.2], "CCSD(T)": [-18.4, -12.8, -8.9]}}, "H2": {"fastest_at_400_°C": "H2 → 2 H", "log10 of a ceiling on the calculated channels' forward rate per second at 200, 300 and 400 °C": {"ωB97M-V": [-39.8, -31.6, -25.8], "PBE0-D3(BJ)": [-38.0, -30.1, -24.5], "r²SCAN-D4": [-39.4, -31.3, -25.6], "ωB97M(2)": [-39.8, -31.6, -25.8], "CCSD(T)": [-40.2, -31.9, -26.1]}}}}, "simulated_growth": {"about": "Simulated every 25 °C. Growth is the metal's atoms a nm² in the last cycle, and counts from 0.15. It's unlimited, as in chemical vapour deposition, if it's over 30 or if a dose of the precursor by itself still deposits over a quarter as much after 200 to 1,900 s of it, on the shared steps, which lack any traps or routes that this cycle's add. That deposit may then still be changing, by tenfold or more. What one reactant deposits otherwise is named at about that share, and etching is a net loss of the metal. Such rates assume an endless supply of gas. Self-limited growth needn't be saturated, since the cycle may clear the residues that stop a reactant by itself. A window is where growth is self-limited, the metal's share of the deposit is within 9 at.% of the film's, the precursor doesn't go on depositing with its residues, and no foreign solid is named. One is named only if it's favoured at the end of every dose (in unlimited growth, of the precursor's), among the elements and the incomplete set of compounds, nearly all binary, that were calculated. The face also has to hold over one atom a nm² of each of its foreign elements, even if only in whole ligands, so a solid may be favoured within a window too. Of several, the one that gains most for each of its atoms is named, though another may be more stable. All four functionals put every checked deposition from a halide, a carbonyl or RuO4 too far uphill, by about half of its enthalpy's mean size, so a lack of growth, or etching, may be false even where they agree.", "doubt": "The precursor's carbon has no sink in the model's main runs, so any that stays shuts the face, and limits the growth by assumption. A lack of deposition by the precursor alone, or a window's upper end, is therefore no sign that it's stable. In the other limit, if its carbon can also become graphite with no barrier, which may be too easy, the precursor alone first goes on depositing at 325 °C in rev-vdW-DF2. Only bare C atoms and chains become graphite, so any other fragments can jam the face, and delay that by over 100 K. Up to 400 °C the film is etched as TiCl4 in only some functionals (350 to 400 °C in optB88-vdW), so that may be their error. Whether the film grows up to 400 °C in rev-vdW-DF2 is reversed if a metal atom can join or leave the film with one halogen, as at a kink. Whether rev-vdW-DF2 has a window rests on which adsorbates are assumed to crowd each other.", "rev-vdW-DF2": {"outcomes": {"50 °C": "no growth of TiSi2, with solid TiCl3 favoured", "75 °C": "no growth of TiSi2, with solid TiC favoured", "100 to 275 °C": "no growth of TiSi2, with solid SiC favoured", "300 to 325 °C": "self-limited growth, with solid TiC favoured", "350 to 400 °C": "self-limited growth", "425 to 450 °C": "etching, with solid TiC favoured", "475 to 650 °C": "etching, with solid C favoured; a dose converts or removes nearly all of the main solid within reach, so the amounts may depend on that assumed depth"}, "°C": [100, 150, 200, 250, 300, 350, 400], "Ti in a cycle": [0, 0, 0, 0.055, 0.31, 1.0, 0.23], "Si in a cycle": [0, 0, 0, 0.11, 0.61, 1.9, 0.43], "Ti from the precursor alone, with no sink for its carbon": [0, 0, 0, 0.01, 0, 0, 0], "Ti from the precursor alone, if its residues can form solids, and its carbon graphite, with no barrier": [0, 0, 0, 0.011, 0.0072, 1.5, 2.9], "still_changing_in_the_last_cycle": "250 °C", "earlier_cycles_that_did_grow_where_the_last_doesn't,_if_ten_or_more": {"275 °C": 22}, "C left in broken ligands by its first dose": [12, 16, 17, 17, 17, 17, 17], "at_275_°C_where_the_cycles_give_no_growth": {"left_on_each_nm2": {"Si*": 4.9, "CHCHCC*": 3.4, "SiCl2*": 1.8, "Cl*": 0.88}, "most_limiting_step": "CHCHCC* → C2H2* + C2*, in the dose and purge of H2. Its barrier on the bare face is 1.79 eV. Made ten times faster both ways, it raises the growth a few cycles later from 0.088 to 0.28, the most of 32 tried that pile up no residue. Over the last 20 of 200 more cycles the mean growth is 0.32 with that haste, and 0.087 without."}}, "r²SCAN+rVV10": {"outcomes": {"50 to 75 °C": "no growth of TiSi2", "100 to 275 °C": "no growth of TiSi2, with solid SiC favoured", "300 to 325 °C": "self-limited growth, with solid SiC favoured", "350 to 525 °C": "self-limited growth", "550 °C": "no growth of TiSi2", "575 to 600 °C": "etching", "625 to 650 °C": "etching; a dose converts or removes nearly all of the main solid within reach, so the amounts may depend on that assumed depth"}, "°C": [100, 150, 200, 250, 300, 350, 400], "Ti in a cycle": [0, 0, 0, 0.017, 0.2, 1.4, 1.5], "Si in a cycle": [0, 0, 0, 0.034, 0.37, 2.2, 2.5], "Ti from the precursor alone, with no sink for its carbon": [0, 0, 0, 0, 0.018, 0, 0], "Ti from the precursor alone, if its residues can form solids, and its carbon graphite, with no barrier": [0, 0, 0, 0, 0.029, 0.26, 2.5], "still_changing_in_the_last_cycle": "150 and 275 °C", "C left in broken ligands by its first dose": [12, 17, 17, 17, 17, 17, 17], "at_275_°C_where_the_cycles_give_no_growth": {"left_on_each_nm2": {"Si*": 4.8, "SiCl2*": 2.5, "CHCHCC*": 2.1, "Ti(cyclo[CCHCHCHCHCH])*": 1.2}, "most_limiting_step": "None was confirmed. Making Ti(cyclo[CCHCHCHCHCH])* → Ti* + cyclo[CCHCHCHCHCH]* ten times faster both ways raises the growth a few cycles later from 0.057 to 0.19, the most of 33 tried that pile up no residue, but that gain fades. Over the last 20 of 200 more cycles the mean growth is 0.011 with that haste, and 0.022 without. No other step was followed so long."}}, "optB88-vdW": {"outcomes": {"50 °C": "no growth of TiSi2, with solid TiCl3 favoured", "75 to 250 °C": "no growth of TiSi2, with solid SiC favoured", "275 to 325 °C": "no growth of TiSi2, with solid TiC favoured", "350 °C": "etching, with solid TiC favoured", "375 °C": "etching", "400 °C": "etching; a dose converts or removes nearly all of the main solid within reach, so the amounts may depend on that assumed depth", "425 to 650 °C": "etching, with solid C favoured; a dose converts or removes nearly all of the main solid within reach, so the amounts may depend on that assumed depth"}, "°C": [100, 150, 200, 250, 300, 350, 400], "Ti in a cycle": [0, 0, 0.013, 0.083, -0.038, -0.19, -4.5], "Si in a cycle": [-0.02, 0, 0.025, 0.1, -0.075, -0.38, -9.0], "Ti from the precursor alone, with no sink for its carbon": [0, 0, 0, 0.0064, 0, 0, 0], "Ti from the precursor alone, if its residues can form solids, and its carbon graphite, with no barrier": [0, 0, 0, 0.012, 0, 1.4, 3.1], "still_changing_in_the_last_cycle": "225 to 250 °C", "where_the_film_loses_almost_only_Si,_which_can't_last": "75 to 125 °C", "earlier_cycles_that_did_grow_where_the_last_doesn't,_if_ten_or_more": {"250 °C": 65, "275 °C": 19}, "C left in broken ligands by its first dose": [10, 12, 15, 17, 16, 16, 16], "at_325_°C_where_the_cycles_give_no_growth": {"left_on_each_nm2": {"Si*": 4.3, "Cl*": 1.1, "C2*": 1.0, "TiCl3*": 0.88}, "most_limiting_step": "Cl* + H* → HCl(g), in the dose and purge of SiHCl3. Its barrier on the bare face is 2.33 eV. Made ten times faster both ways, it raises the growth a few cycles later from 0.017 to 1.1, the most of 40 tried that pile up no residue. Over the last 20 of 200 more cycles the mean growth is 1.1 with that haste, and 0.017 without."}}, "RPBE": {"outcomes": {"50 to 575 °C": "no growth of TiSi2", "600 to 650 °C": "etching"}, "°C": [100, 150, 200, 250, 300, 350, 400], "Ti in a cycle": [0, 0, 0, 0, 0, -0.0065, -0.012], "Si in a cycle": [0.01, 0, 0, 0, 0, -0.013, -0.023], "Ti from the precursor alone, with no sink for its carbon": [0, 0, 0, 0, 0, 0, 0], "Ti from the precursor alone, if its residues can form solids, and its carbon graphite, with no barrier": [0, 0, 0, 0, 0, 0, 0], "still_changing_in_the_last_cycle": "125 °C", "C left in broken ligands by its first dose": [0, 0, 0, 0, 0, 0, 0], "at_400_°C_where_the_cycles_give_no_growth": {"left_on_each_nm2": {"Si*": 9.9}}}, "rev-vdW-DF2, if every adsorbate crowds every other": {"50 to 150 °C": "no growth of TiSi2", "175 to 225 °C": "no growth of TiSi2, with solid SiC favoured", "250 to 525 °C": "no growth of TiSi2, with solid C favoured", "550 to 575 °C": "self-limited growth, with solid C favoured", "600 to 650 °C": "self-limited growth"}, "rev-vdW-DF2, if a metal atom can join or leave the film with one halogen, as at a kink": {"50 °C": "no growth of TiSi2, with solid TiCl3 favoured", "75 °C": "no growth of TiSi2, with solid TiC favoured", "100 to 300 °C": "no growth of TiSi2, with solid SiC favoured", "325 °C": "self-limited growth, with solid SiC favoured", "350 to 400 °C": "etching", "425 °C": "etching, with solid SiC favoured; a dose converts or removes nearly all of the main solid within reach, so the amounts may depend on that assumed depth", "450 to 650 °C": "etching, with solid C favoured; a dose converts or removes nearly all of the main solid within reach, so the amounts may depend on that assumed depth"}}, "one_simulated_cycle": {"about": "Cycle 14 of rev-vdW-DF2's simulation at 375 °C, on each nm². Only the largest amounts are given.", "doses": [{"dose": "Ti(C6H6)2", "gases_given_off_less_taken_up": {"H2(g)": 5.7, "Ti(C6H6)2(g)": -1.5, "C6H6(g)": 0.3, "C2H2(g)": 0.024}, "left_after_its_purge": {"Si*": 4.2, "C2*": 2.6, "CHCHCC*": 2.3, "TiCl3*": 0.48, "CCCHCHCC*": 0.32, "TiCl2*": 0.24}, "change_in_solids": {"TiSi(s)": 2.5, "TiSi2(s)": -1.0}}, {"dose": "SiHCl3", "gases_given_off_less_taken_up": {"SiHCl3(g)": -44, "SiCl2(g)": 42, "HCl(g)": 38, "H2(g)": 3.0, "TiCl4(g)": 0.78, "C2H2(g)": 0.035}, "left_after_its_purge": {"C2*": 3.0, "SiCl2*": 2.8, "CHCHCC*": 2.0, "Cl*": 0.9, "Si*": 0.78, "CCCHCHCC*": 0.34}, "change_in_solids": {"TiSi(s)": -2.6, "TiSi2(s)": 2.4}}, {"dose": "H2", "gases_given_off_less_taken_up": {"H2(g)": -32, "CH4(g)": 16, "HCl(g)": 5.3, "C2H4(g)": 0.37, "C2H2(g)": 0.16}, "left_after_its_purge": {"Si*": 4.8, "TiCl3*": 0.49, "TiCl2*": 0.23}, "change_in_solids": {"TiSi2(s)": -0.72, "TiSi(s)": 0.24}}]}, "simulated_window_up_to_400_°C": {"rev-vdW-DF2": "350 to 400 °C", "r²SCAN+rVV10": "350 to 400 °C", "optB88-vdW": "none", "RPBE": "none", "agreement": "The functionals disagree on whether there is one.", "rev-vdW-DF2, if every adsorbate crowds every other": "none", "rev-vdW-DF2, if the steps whose tops weren't found have no barrier": "350 to 400 °C", "rev-vdW-DF2, if a metal atom can join or leave the film with one halogen, as at a kink": "none", "what the precursor's own deposition leaves of each window if its carbon can also become graphite with no barrier": {"rev-vdW-DF2": "none", "r²SCAN+rVV10": "350 °C"}, "caveat": "Within rev-vdW-DF2's window, a long dose of the precursor by itself favours solid C. It might go on decomposing on that solid, which the model can't show, so a real window may end far lower.", "solids_within_a_cycle": "At 375 °C rev-vdW-DF2 favours solid C after Ti(C6H6)2, by 0.79 eV an atom; and C after SiHCl3, by 0.77 eV an atom. The model keeps such atoms on top, for another dose to remove, so a real film may be less pure, or that solid.", "self-limited growth, without the window's other conditions": {"rev-vdW-DF2": "300 to 400 °C", "r²SCAN+rVV10": "300 to 400 °C", "optB88-vdW": "none", "RPBE": "none"}}}